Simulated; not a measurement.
{"fragment": "CH3CHOH", "formula": "C2H5O", "covered_by": "CO*, 10 in the cell, or 9.8 a nm²", "face": "Ru(0001)", "about": "Part of a network of reactions for the thermal atomic layer deposition of Ru on itself. The slab was cut from the crystal at rev-vdW-DF2's lattice (a = 2.711, c = 4.276 Å), and is 6.4 Å thick, with its lowest 50% of atoms held. In rev-vdW-DF2's tests of this slab with Cl, CO and an adatom, a finer k-mesh than the energies' moved an energy of adsorption by up to 0.01 eV (0.5%), a wider cell (where the site was the same) by 0.01 eV (0.6%), and more held layers by 0.07 eV (3.3%), where the percentages are of those energies' mean size.", "method": "Plane-wave PAW DFT in our DFT code. rev-vdW-DF2 made the structures and vibrations, from starts that learned potentials proposed, and r²SCAN+rVV10, optB88-vdW and RPBE are single points on those structures. optB88-vdW is close kin to rev-vdW-DF2, so their agreement shows little. RPBE has no dispersion, so it binds large fragments too weakly, to the slab and to each other. A star marks what is adsorbed. Energies are electronic, with no zero-point energy unless they say so. PET-MAD ran with D3 dispersion. The slab is Ru64, with its lowest 32 atoms held, in a cell of 1.02 nm² by 25 Å, with a dipole correction. Its k-mesh is 2×2 shifted for structures and 3×3 shifted for energies, which are extrapolated from a Gaussian smearing of 0.2 eV. Each energy had a search for lower electronic states. rev-vdW-DF2's also tested for a magnet, and the other methods have spin only where it found one. In a bond or a structure the slab's atoms are marked (s) and the layer's (l), and z is from the slab's highest atom under the layer alone. Atoms count as bonded within 1.22 times the sum of their covalent radii plus 0.1 Å, and hollows of different stacking aren't told apart. Wavenumbers are with the slab held still, so by the reduced mass the stretch of a bond to one of its atoms is too low, by up to about half where that atom is much the lighter. The layer is held still too, so the stretch of a heavy atom's bond to one of its light atoms can be several times too low. The layer's copies are spectators, and whatever the equation names is added to them. Every structure has that same count, which stay whole on the slab but are arranged anew, and its energy is taken against the layer alone, as its own search arranged it, which needn't be the lowest way. What is added can squeeze the spectators into the rest of a small cell, which can cost more than on a wide face at this coverage. Only a metal atom that is added, bare or in a complex, may bond to spectators, and not if one of its ligands is their like. Any other bond to one counts as another species, and so as another step. Whether such a layer would form, or last at a process's temperature, isn't tested here.", "the_layer_alone_in_rev-vdW-DF2": {"copies_by_their_bonds": {"C to 3 Ru": 7, "C to 1 Ru": 3}}, "known_errors": ["Against 9 binding energies of H, O and small molecules on Ru, Rh and Ir, derived from measurements, the mean absolute error was 0.33 eV (29% of the mean size) in rev-vdW-DF2, 0.49 (43%) in r²SCAN+rVV10, 0.33 (29%) in optB88-vdW and 0.29 (25%) in RPBE. In rev-vdW-DF2, all of them were too strong. RPBE's error is mostly that of NH₃ and two alkanes, which it binds too weakly or not at all. In rev-vdW-DF2, 7 differences between them of over 0.2 eV (0.61 on average) were 25% off, and 100% had the right sign. So rev-vdW-DF2 missed our pass mark (0.2 eV and 25%, with differences under 50% off and 85% right in sign). Trends between faces are barely tested. No measured case had a halogen, a precursor or a large ligand, or was on Mo or a compound.", "That check is of clean faces. Among spectators only two values were checked, water's binding among O on Ru and CO's barrier to burning among O on Rh (with 0.44 of a layer, against the measured 0.5), and the mean absolute error was 0.18 eV (20% of the mean size) in rev-vdW-DF2, 0.33 (37%) in r²SCAN+rVV10, 0.18 (21%) in optB88-vdW and 0.27 (30%) in RPBE. These are too few for a pass.", "A lower arrangement may exist. A fragment that is no step's reactant has seldom had such a start.", "Of 161 random states and tops on covered faces, a search twice as long from another seed found one lower by over 0.1 eV for 29 (18%), by 1.12 eV at most, and only a higher one for 25. It found one for 1 of the 2 that had none.", "In 14 random cases with no spin in the narrower cells, VASP's r²SCAN+rVV10 gave the saddles' heights over their two ends within 0.008 eV of this program's on average (1.0% of their mean size), and 0.04 eV at worst."], "search": "The learned potential PET-MAD relaxed 72 starts, and then 32 changes to the lowest. Some were set aside, as it bonded to a spectator (12 starts). Another learned potential relaxed the lowest again. DFT relaxed 5 of the proposed structures.", "reaction": "2 CH4(g) + H2O(g) → CH3CHOH* + 2.5 H2(g)", "its_energy_eV": {"covered": {"rev-vdW-DF2": 1.33, "r²SCAN+rVV10": 1.51, "optB88-vdW": 1.25, "RPBE": 2.36, "range": "1.11 eV, 69% of their mean size (0.26 eV without RPBE)", "signs": "agree"}, "clean": {"rev-vdW-DF2": 1.23, "r²SCAN+rVV10": 1.24, "optB88-vdW": 1.26, "RPBE": 2.47}}, "rise_from_the_clean_face_eV": {"rev-vdW-DF2": 0.1, "r²SCAN+rVV10": 0.27, "optB88-vdW": 0.0, "RPBE": -0.11, "range": "0.38 eV, 317% of their mean size (0.27 eV without RPBE)", "signs": "differ, but only by RPBE's"}, "in_rev-vdW-DF2": {"bonded": "it lies clear of the slab", "bonded_on_the_clean_face": "C to 2 Ru; H to 1 Ru; O to 1 Ru", "bonds_to_the_slab_Å": "none, and the nearest contact is 3.04 Å", "own_bonds_Å": {"C1–H2": 1.09, "C1–H3": 1.11, "C1–H4": 1.11, "C1–C5": 1.45, "C5–H6": 1.1, "C5–O7": 1.26, "O7–H8": 1.06}, "bader_charge_e": 0.85, "bader_charges_e": {"C1": 0.01, "H2": 0.07, "H3": 0.12, "H4": 0.12, "C5": 0.86, "H6": 0.1, "O7": -1.08, "H8": 0.65}, "work_function_eV": {"the_layer_alone": 6.91, "with_it": 5.36}, "wavenumbers_cm-1": "42 84 100 109 161 209 223 511 749 910 1049 1102 1134 1301 1334 1384 1394 1475 1617 2132 2924 2952 2957 3081", "to_the_nearest_spectators_Å": ["H8–O(l) 1.43", "H4–O(l) 2.65", "H3–O(l) 2.70"], "structure_Å": "C1 0.00 0.00 4.82; H2 0.00 0.27 5.88; H3 0.87 -0.63 4.55; H4 -0.87 -0.62 4.54; C5 0.01 1.17 3.95; H6 0.00 1.03 2.86; O7 0.02 2.33 4.42; H8 0.02 3.07 3.65; O(l) 0.04 4.00 2.56; O(l) -2.67 -0.84 2.61; O(l) 2.75 -0.84 2.62"}, "notes": ["CH3CHOH* is bound differently on the clean face (C to 2 Ru; H to 1 Ru; O to 1 Ru), so the two faces' values are of unlike states."], "doubts": ["Some of these results are doubtful; see the notes after them."], "notes_on_the_results": {"doubts": ["CH3CHOH* has no bond to the surface, but a Bader charge of +0.85 e in rev-vdW-DF2. The energy of such a transfer of charge depends on the cell's area, and these functionals tend to overstate it."]}, "run_times": ["a search for a fragment's layers with the learned potential PET-MAD (104 atoms): 2,716 s on 16 vCPUs (AMD EPYC).", "anneals by molecular dynamics, and relaxations with a learned potential, and not DFT (84 atoms): 67 s on one shared H100.", "relaxations with a learned potential, and not DFT, 2 runs (84 to 92 atoms): 2 to 3 s each on one shared H100.", "rev-vdW-DF2 relaxation of a slab in our DFT code, 9 runs (84 to 92 atoms): 60 to 299 s each on 16 vCPUs (AMD EPYC, Intel Xeon).", "rev-vdW-DF2 single point on a slab in our DFT code, with a search for lower electronic states, 5 runs (84 to 92 atoms): 28 to 1,165 s each on 16 vCPUs (AMD EPYC, Intel Xeon).", "a search for a fragment's poses with the learned potential PET-MAD (72 atoms): 508 s on 16 vCPUs (AMD EPYC).", "a search for a fragment's poses among spectators with the learned potential PET-MAD (92 atoms): 307 s on 16 vCPUs (AMD EPYC).", "r²SCAN+rVV10 single point on a slab in our DFT code, with a search for lower electronic states, 2 runs (84 to 92 atoms): 264 to 276 s each on 16 vCPUs (AMD EPYC, Intel Xeon).", "optB88-vdW single point on a slab in our DFT code, with a search for lower electronic states, 2 runs (84 to 92 atoms): 117 to 328 s each on 16 vCPUs (Intel Xeon).", "RPBE single point on a slab in our DFT code, with a search for lower electronic states, 2 runs (84 to 92 atoms): 48 to 92 s each on 16 vCPUs (AMD EPYC, Intel Xeon).", "rev-vdW-DF2 force constants of an adsorbate by finite differences in our DFT code, 2 runs (92 atoms): 526 to 1,126 s each on 16 vCPUs (Intel Xeon)."]}